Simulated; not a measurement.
{"material": "amorphous SiO₂/largely crystalline HfO₂ with an oxide layer of 75% Mo and 25% Te", "family": "dipole layers between amorphous silica and largely crystalline hafnia", "design": {"dopant": "Te", "codopant": "Mo", "share": 75}, "added_cations_1e14_per_cm2": {"Mo": 5.44, "Te": 1.81}, "method": "Learned potentials made this structure. NEP89 quenched the two films, and PET-MAD relaxed them, and then, with every mass set to 25 u, melted the middle of the stack at 5000 K, held it at 3200 K for 4.5 ps, cooled it to 1400 K in 9 ps and then to 100 K, and relaxed it. r²SCAN at 500 eV (PAW, Γ point, dipole correction) then relaxed it for up to 12 steps, towards 0.12 eV/Å. Atoms tagged 0 stayed where the potentials put them, and those tagged 2 moved as one body. The undoped stacks' and crystalline oxides' values were calculated beforehand in the DFT code, with the same PAW files. A threshold shift is the vacuum step of a blank, which is the same stack with a layer of HfO₂, less this stack's.", "check_against_measurements": "This method missed its check: for six elements, differences between mean shifts were 0.32 V off, where 0.25 was allowed and predicting no change gives 0.44. That supports a large change's direction, and not its size. The other quantities are unchecked. No measured shift was compared for Mo. No measured shift was compared for Te.", "limits": "There is no silicon channel, gate metal or fixed charge, and the layer was put at the interface by hand. The potentials have no explicit long-range electrostatics. PET-MAD's energies favour large dipoles more than r²SCAN's do, so it probably exaggerates differences between layers. The slab's free faces can set its gap. The melt's height is fixed by an assumed volume for each oxide, which the added thickness mostly repeats.", "note": "This is one small glass. Its step scatters from glass to glass by 0.6 to 1.2 V, depending on the layer, so only the mean of many is a prediction. A state's shares are as the DFT code divides it among the atoms, and another division would give other shares.", "zero_of_the_shifts": "The blank only adds HfO₂ to HfO₂, which should shift nothing, yet its vacuum step lies 0.26 ± 0.05 V from that of the stack with no layer, for an unknown cause. So the zero of these shifts is unsure by about that much, and those from the blank were mostly more negative than the measured ones.", "threshold_shift_of_all_cells_V": {"mean": -0.479, "standard_error": 0.072, "cells": 123, "mean_from_the_stack_with_no_layer": -0.195}, "r2SCAN": {"vacuum_step_hafnia_less_silica_eV": -0.397, "slab_gap_eV": 1.527, "highest_filled_state_shares": {"Si": 0.0, "O": 0.95, "Hf": 0.05, "Te": 0.0, "Mo": 0.0}, "lowest_empty_state_shares": {"Si": 0.02, "O": 0.38, "Hf": 0.0, "Te": 0.0, "Mo": 0.6}, "threshold_shift_V": -1.745, "largest_force_left_eV_per_angstrom": 0.081, "dopants": {"Mo": {"effective_coordination_number": 4.09, "oxygen_bond_angstrom": 1.794, "share_of_its_oxygens_on_Si": 0.35, "share_of_its_oxygens_on_Hf": 0.35}, "Te": {"effective_coordination_number": 3.33, "oxygen_bond_angstrom": 1.915, "share_of_its_oxygens_on_Si": 0.43, "share_of_its_oxygens_on_Hf": 0.57}}, "Si_O_Si_bridges": 42, "oxygens_on_one_Si": 12, "O_O_bonds": 0}, "structure_from_the_learned_potentials": {"cell_angstrom": [10.5, 10.5, 31.0], "elements": "Si Si O O O Si O Si Si O O Si O O Si O O O O O O Si O O Si Si Si Si O O O Si O O O O Si O Si O O O O O Si O O O Si O O Si O Si O O Si O O O Si O Si O O O O O Si O Si O Hf O Hf O O O O O O O O O Hf Hf Hf Hf O O O O O O O Hf Hf Hf O O O O O Hf Hf O O O O Hf O Hf O O O Hf O Hf Hf O Hf O O Hf O O O O Hf Hf Hf O Hf O O O O O Hf O Hf O O O O Te O Mo O O O Mo Mo O O O Mo O O O O O O Mo O O O O O Mo Te O O O", "tags": "110100111011100001001011010000100110001000000011011111000101111100111011111111111121212121222112112221222221222212122122121212212121112121111222111111111111111111111111111111", "positions_angstrom": [[8.166, 6.114, 12.081], [5.712, 7.546, 9.663], [6.332, 1.3, 5.363], [5.31, 4.036, 13.297], [5.314, 8.679, 8.57], [4.929, 1.329, 6.216], [4.089, 2.112, 11.861], [7.743, 3.511, 10.631], [3.841, 9.054, 13.218], [9.841, 3.925, 7.09], [6.166, 3.428, 10.969], [9.068, 0.953, 11.782], [1.368, 3.435, 11.59], [1.359, 10.039, 5.609], [8.41, 9.022, 7.557], [3.289, 8.158, 5.79], [5.456, 6.79, 6.586], [8.498, 4.622, 11.554], [3.045, 9.826, 7.802], [9.927, 9.384, 7.128], [4.519, 6.56, 10.162], [8.284, 3.799, 7.552], [2.32, 1.329, 10.214], [0.48, 0.473, 17.934], [10.483, 0.13, 6.255], [10.402, 6.034, 13.895], [7.74, 1.018, 6.137], [6.879, 6.454, 7.281], [4.402, 2.863, 6.297], [0.426, 1.409, 7.125], [0.048, 1.182, 11.196], [3.821, 6.833, 6.569], [3.861, 0.31, 5.526], [6.302, 1.604, 13.104], [8.861, 6.289, 13.531], [8.003, 7.577, 6.952], [0.567, 2.962, 7.516], [3.082, 6.84, 8.047], [1.038, 2.258, 10.512], [7.867, 2.301, 7.124], [8.279, 9.181, 9.149], [9.19, 0.723, 5.383], [6.716, 6.516, 8.9], [3.444, 5.372, 5.942], [4.472, 10.071, 8.576], [1.948, 3.514, 6.942], [2.657, 8.683, 14.285], [4.493, 0.036, 10.108], [2.856, 9.693, 6.172], [6.558, 6.194, 12.278], [8.222, 2.013, 10.936], [3.413, 5.798, 9.235], [6.438, 8.399, 10.829], [8.831, 0.716, 14.864], [8.104, 3.951, 9.143], [0.556, 2.949, 9.134], [3.469, 4.04, 6.892], [0.677, 7.989, 19.366], [7.447, 10.14, 6.919], [1.595, 0.151, 15.363], [5.507, 2.757, 12.31], [3.164, 10.156, 12.239], [1.875, 4.965, 11.724], [0.718, 5.786, 12.534], [3.98, 4.497, 8.397], [5.157, 0.792, 7.75], [2.156, 5.492, 10.203], [8.507, 9.947, 11.603], [3.518, 0.791, 11.136], [7.414, 4.981, 6.856], [8.027, 8.727, 10.678], [0.542, 9.433, 12.827], [7.51, 6.66, 21.454], [9.065, 0.064, 21.509], [7.369, 1.118, 21.671], [3.297, 4.294, 18.963], [10.453, 4.726, 14.904], [6.724, 8.568, 16.546], [9.664, 9.847, 15.122], [3.834, 7.171, 16.798], [2.849, 9.523, 17.984], [9.196, 2.561, 21.914], [2.322, 9.585, 25.629], [5.872, 7.794, 22.027], [2.319, 2.901, 24.103], [9.005, 3.643, 20.099], [5.819, 8.15, 24.109], [4.806, 8.685, 17.776], [4.07, 6.747, 23.623], [2.296, 2.53, 21.81], [9.321, 9.581, 25.633], [7.569, 9.269, 23.816], [2.319, 1.525, 25.576], [9.076, 7.938, 21.969], [0.372, 2.543, 19.973], [4.072, 0.236, 25.2], [2.407, 9.044, 20.088], [9.598, 8.956, 20.369], [2.32, 6.776, 25.578], [0.57, 9.268, 23.813], [0.573, 6.748, 23.622], [2.807, 5.332, 21.457], [0.57, 4.019, 23.81], [5.82, 2.902, 24.103], [7.571, 0.234, 25.202], [2.317, 4.334, 25.63], [7.568, 6.749, 23.622], [2.61, 8.179, 21.886], [4.069, 1.498, 23.619], [7.57, 5.485, 25.202], [0.572, 1.497, 23.617], [9.32, 2.901, 24.103], [5.672, 5.603, 20.754], [5.821, 4.33, 25.632], [5.9, 2.695, 21.946], [4.069, 5.485, 25.204], [7.571, 1.497, 23.619], [10.424, 6.344, 18.566], [0.571, 5.484, 25.201], [9.32, 6.772, 25.576], [0.354, 1.326, 21.525], [4.07, 4.019, 23.815], [9.468, 1.934, 15.82], [9.32, 8.151, 24.107], [0.134, 5.04, 20.05], [4.073, 9.271, 23.812], [9.32, 1.521, 25.572], [7.783, 4.164, 15.746], [2.321, 8.152, 24.106], [4.308, 1.409, 21.504], [0.571, 0.236, 25.199], [9.036, 6.894, 17.087], [4.126, 6.837, 21.469], [8.289, 4.905, 21.362], [5.819, 9.579, 25.637], [5.741, 0.085, 21.67], [9.321, 4.332, 25.63], [3.215, 0.296, 20.36], [5.495, 4.276, 19.332], [3.955, 7.798, 19.602], [1.909, 4.043, 20.366], [5.821, 1.519, 25.57], [7.571, 4.019, 23.813], [5.817, 6.77, 25.578], [6.325, 7.395, 18.682], [5.441, 0.846, 14.885], [7.367, 3.937, 18.939], [4.913, 5.887, 13.1], [0.769, 10.05, 20.773], [4.288, 7.649, 12.59], [4.798, 10.404, 16.5], [0.831, 9.124, 14.428], [7.778, 7.99, 17.823], [8.582, 9.435, 18.555], [2.668, 2.013, 17.335], [3.057, 4.637, 15.749], [9.372, 3.758, 16.055], [5.922, 10.059, 18.941], [9.76, 4.191, 17.711], [5.134, 6.251, 14.697], [5.163, 9.73, 13.904], [1.632, 5.869, 17.735], [7.293, 0.532, 15.36], [3.393, 5.452, 17.179], [5.104, 2.19, 19.472], [7.818, 1.56, 19.696], [8.649, 7.116, 19.644], [0.422, 7.328, 14.739], [5.163, 4.984, 17.52], [1.986, 0.466, 17.157], [6.424, 1.257, 18.405], [3.202, 5.212, 12.598], [8.718, 7.316, 11.13], [9.08, 1.255, 13.374]]}, "structure_after_r2SCAN": {"cell_angstrom": [10.5, 10.5, 31.0], "elements": "Si Si O O O Si O Si Si O O Si O O Si O O O O O O Si O O Si Si Si Si O O O Si O O O O Si O Si O O O O O Si O O O Si O O Si O Si O O Si O O O Si O Si O O O O O Si O Si O Hf O Hf O O O O O O O O O Hf Hf Hf Hf O O O O O O O Hf Hf Hf O O O O O Hf Hf O O O O Hf O Hf O O O Hf O Hf Hf O Hf O O Hf O O O O Hf Hf Hf O Hf O O O O O Hf O Hf O O O O Te O Mo O O O Mo Mo O O O Mo O O O O O O Mo O O O O O Mo Te O O O", "tags": "110100111011100001001011010000100110001000000011011111000101111100111011111111111121212121222112112221222221222212122122121212212121112121111222111111111111111111111111111111", "positions_angstrom": [[8.187, 6.167, 12.117], [5.725, 7.554, 9.669], [6.332, 1.3, 5.363], [5.33, 4.088, 13.335], [5.314, 8.679, 8.57], [4.929, 1.329, 6.216], [4.16, 2.135, 11.88], [7.774, 3.559, 10.657], [3.918, 9.083, 13.252], [9.841, 3.925, 7.09], [6.205, 3.473, 11.025], [9.102, 0.992, 11.831], [1.35, 3.495, 11.599], [1.359, 10.039, 5.609], [8.41, 9.022, 7.557], [3.289, 8.158, 5.79], [5.456, 6.79, 6.586], [8.529, 4.694, 11.548], [3.045, 9.826, 7.802], [9.927, 9.384, 7.128], [4.537, 6.559, 10.162], [8.284, 3.799, 7.552], [2.355, 1.391, 10.263], [0.908, 0.81, 18.108], [10.483, 0.13, 6.255], [10.453, 6.144, 13.921], [7.74, 1.018, 6.137], [6.879, 6.454, 7.281], [4.402, 2.863, 6.297], [0.426, 1.409, 7.125], [0.072, 1.217, 11.219], [3.821, 6.833, 6.569], [3.861, 0.31, 5.526], [6.356, 1.67, 13.189], [8.899, 6.339, 13.559], [8.003, 7.577, 6.952], [0.567, 2.962, 7.516], [3.082, 6.84, 8.047], [1.051, 2.297, 10.532], [7.867, 2.301, 7.124], [8.279, 9.181, 9.149], [9.19, 0.723, 5.383], [6.716, 6.516, 8.9], [3.444, 5.372, 5.942], [4.472, 10.071, 8.576], [1.948, 3.514, 6.942], [2.752, 8.722, 14.332], [4.488, 0.05, 10.101], [2.856, 9.693, 6.172], [6.584, 6.24, 12.34], [8.268, 2.078, 11.001], [3.423, 5.806, 9.239], [6.446, 8.42, 10.828], [8.916, 0.829, 14.955], [8.104, 3.951, 9.143], [0.556, 2.949, 9.134], [3.469, 4.04, 6.892], [0.886, 8.172, 19.628], [7.447, 10.14, 6.919], [1.812, 0.183, 15.546], [5.557, 2.793, 12.373], [3.247, 10.197, 12.279], [1.882, 5.019, 11.74], [0.754, 5.88, 12.547], [3.98, 4.497, 8.397], [5.157, 0.792, 7.75], [2.166, 5.521, 10.209], [8.517, 10.0, 11.603], [3.562, 0.827, 11.161], [7.414, 4.981, 6.856], [8.032, 8.769, 10.691], [0.661, 9.708, 12.992], [7.695, 6.847, 21.774], [9.248, 0.237, 21.776], [7.551, 1.282, 21.981], [3.517, 4.394, 19.285], [10.56, 4.856, 14.944], [6.945, 8.698, 16.842], [9.818, 10.016, 15.279], [4.072, 7.243, 17.061], [3.087, 9.639, 18.256], [9.363, 2.721, 22.225], [2.494, 9.767, 25.934], [6.053, 7.987, 22.325], [2.492, 3.082, 24.408], [9.201, 3.836, 20.462], [5.992, 8.331, 24.414], [5.014, 8.76, 18.028], [4.242, 6.928, 23.928], [2.48, 2.719, 22.114], [9.494, 9.763, 25.939], [7.742, 9.45, 24.121], [2.492, 1.706, 25.881], [9.256, 8.123, 22.265], [0.542, 2.71, 20.292], [4.244, 0.417, 25.506], [2.61, 9.236, 20.363], [9.803, 9.125, 20.666], [2.493, 6.957, 25.884], [0.743, 9.45, 24.118], [0.746, 6.929, 23.927], [2.98, 5.524, 21.724], [0.742, 4.2, 24.116], [5.993, 3.083, 24.408], [7.744, 0.416, 25.507], [2.49, 4.515, 25.935], [7.741, 6.93, 23.928], [2.811, 8.384, 22.166], [4.242, 1.679, 23.924], [7.743, 5.666, 25.507], [0.745, 1.678, 23.923], [9.493, 3.082, 24.408], [5.87, 5.783, 21.08], [5.994, 4.511, 25.937], [6.073, 2.872, 22.215], [4.242, 5.666, 25.509], [7.744, 1.678, 23.924], [10.642, 6.528, 18.832], [0.744, 5.666, 25.506], [9.493, 6.953, 25.881], [0.536, 1.49, 21.833], [4.243, 4.201, 24.12], [9.484, 2.104, 15.862], [9.493, 8.332, 24.412], [0.304, 5.198, 20.29], [4.246, 9.453, 24.117], [9.493, 1.702, 25.877], [7.934, 4.462, 15.974], [2.494, 8.333, 24.411], [4.481, 1.58, 21.814], [0.744, 0.417, 25.504], [9.298, 7.134, 17.367], [4.312, 7.031, 21.769], [8.51, 5.106, 21.717], [5.992, 9.76, 25.942], [5.919, 0.264, 21.959], [9.494, 4.513, 25.935], [3.393, 0.5, 20.634], [5.716, 4.438, 19.678], [4.147, 7.949, 19.884], [2.094, 4.218, 20.661], [5.994, 1.701, 25.876], [7.744, 4.201, 24.118], [5.99, 6.952, 25.883], [6.531, 7.557, 18.985], [5.517, 0.797, 14.982], [7.595, 4.116, 19.268], [4.917, 5.928, 13.134], [0.965, 10.225, 21.061], [4.312, 7.682, 12.571], [4.877, 10.316, 16.53], [0.954, 9.262, 14.561], [8.002, 8.163, 18.136], [8.775, 9.622, 18.878], [3.217, 2.049, 17.357], [3.241, 4.698, 16.092], [9.506, 3.936, 16.167], [6.036, 10.273, 19.108], [9.993, 4.36, 17.784], [5.062, 6.317, 14.734], [5.268, 9.73, 13.916], [1.876, 5.997, 18.085], [7.379, 0.554, 15.418], [3.608, 5.54, 17.495], [5.315, 2.359, 19.759], [7.974, 1.688, 19.98], [8.864, 7.276, 19.922], [0.443, 7.465, 14.74], [5.379, 5.079, 17.84], [2.374, 0.577, 17.293], [6.61, 1.464, 18.681], [3.213, 5.239, 12.611], [8.73, 7.372, 11.163], [9.134, 1.271, 13.425]]}, "run_times": ["melt and quench of 2 cells with the learned potential PET-MAD, 64 runs (174 atoms): 2,649 to 7,517 s each on 4 vCPUs (AMD EPYC, Intel Xeon).", "r²SCAN relaxation, 128 runs (174 atoms): 119 to 996 s each on 16 vCPUs (AMD EPYC, Intel Xeon).", "HSE06 single point, 4 runs (174 atoms): 611 to 1,104 s each on 16 vCPUs (AMD EPYC, Intel Xeon)."]}